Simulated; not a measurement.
{"formula": "Li6CaI8", "space_group": "Fm-3m", "property": "orbital make-up of the electronic states", "method": {"name": "r²SCAN+rVV10, with Löwdin's projections of the states", "program": "our DFT code", "known_error": "In our tests on 61 crystals, our DFT code and VASP agreed within 0.05 eV on a centre and 1 point on a share nine times in ten, but another choice of orbitals often changes a share by 10 to 60% of itself, and typically moves a centre by 0.1 eV, or by 0.3 for an early metal's d and 0.7 for a metal's p."}, "notes": ["Our DFT code projects the states on free atoms' orbitals, made orthogonal by Löwdin's method, and our own script averages over energy, so counts and shares are approximate.", "A shell's centre is the mean energy of the middle 80% of its filled states, over all its element's atoms, and its marks are the means around their 10% and 90% points. Its count includes its share of the bonds, so a formally empty shell has one too.", "Energies are from the valence-band top, and states are counted down to −17 eV. A shell may have gaps between its marks, so its centre is a mean and needn't be a level. Weight in a distant band can pull a mark far out, and the centre too.", "The shares of the highest filled and the lowest empty state are means over any states that are degenerate with them. Those within 0.3 eV can differ, since a flatter band nearby can outweigh that state.", "The rest of the states lies in shells that aren't named, such as most elements' outer s, or in no orbital, as between the atoms. Most metals' empty p shells aren't projected on, so their neighbours' counts and shares take in part of that weight.", "The empty d shell of Ca is projected on for the shares, and not for the counts.", "The d shell of Ca is wide enough to take in part of the neighbours' states, so its weight in the filled states can be too high.", "These states are calculated without spin–orbit coupling, which would split I 5p.", "The remaining notes are on the crystal's structure and ground state.", "The gap of a halide in r²SCAN+rVV10 is typically 25 to 35% too narrow, by our tests.", "With spin–orbit coupling a gap in r²SCAN+rVV10 is usually too narrow, so it needn't be nearer the real one than the gap without."], "structure": {"cell": {"a": 12.057}, "sites": [["Li", "24d", 0, 0.25, 0.25], ["Ca", "4a", 0, 0, 0], ["I", "8c", 0.25, 0.25, 0.25], ["I", "24e", 0.2553, 0, 0]], "relaxed_in": "r²SCAN+rVV10", "starting_structure": "a calculated one from the Alexandria database"}, "values": {"filled_shells": {"I 5p": {"electrons_per_atom": 5.7, "centre_eV": -1.35, "lower_mark_eV": -2.6, "upper_mark_eV": -0.4}}, "shares_within_0.3_eV_of_the_valence_band_top_percent": {"I 5p": 98, "Ca 3d": 1, "the rest": 1}, "shares_within_0.3_eV_of_the_conduction_band_bottom_percent": {"Ca 3d": 66, "I 5p": 3, "the rest": 31}, "shares_of_the_highest_filled_state_percent": {"I 5p": 99, "the rest": 1}, "shares_of_the_lowest_empty_state_percent": {"Ca 3d": 68, "I 5p": 3, "the rest": 29}}, "ground_state": {"method": "r²SCAN+rVV10", "program": "our DFT code", "energy_above_hull_meV_per_atom": 8, "magnetic_order": "none"}, "run_times": {"this_property": ["Our DFT code, r²SCAN+rVV10 single point with density of states, 2 runs (15 atoms, 4×4×4 k-mesh, 8×8×8 k-mesh for the density of states): 9 to 15 s each on 16 vCPUs.", "Of these, the runs added for the analysis of the shells (methods run: r²SCAN+rVV10) used 4.0 vCPU-minutes.", "Of these, the runs added for the analysis of the band edges (methods run: r²SCAN+rVV10) used 2.4 vCPU-minutes.", "A calculation may also rest on runs that weren't added for it."]}}